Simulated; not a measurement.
{"formula": "NiP2", "space_group": "C2/c", "property": "Seebeck coefficient against doping and temperature", "of": {"carriers": "holes"}, "method": {"name": "Boltzmann equation at a constant relaxation time, on HSE06's bands with spin–orbit coupling", "program": "The DFT code and BoltzTraP2 26.3.1", "known_error": "In our tests on 16 doped crystals with gaps under 1 eV in r²SCAN, it missed 66 measured coefficients by 20 μV/K in the median, and nine in ten by under 70. Our tests had bands that were fitted to HSE06's levels at fewer k-points."}, "notes": ["Each mass is that of one parabolic band with as many holes and the same conductivity or Seebeck coefficient. Those are of the holes alone, and count the undoped crystal's own among them.", "The values without an axis are for grains of all orientations side by side. In so low a symmetry the axes are the conductivity's principal ones, which are found anew at each doping and temperature.", "While one sign of carrier conducts, the coefficient depends on how the relaxation time changes with energy, and not on its length. The second set of values has scattering in proportion to the density of states, which in doped crystals missed measurements by more, nearly always falling short, and sometimes had the wrong sign.", "Doping only moves the Fermi level in the static crystal's bands, which is crude at 10²¹ per cm³. Phonon drag and polarons are left out, and whether the crystal can be so doped or so heated isn't calculated.", "The remaining notes are on the crystal's structure and ground state.", "A real form can lie above another if it is made at high pressure or temperature. DFT can also misrank two forms, as r²SCAN puts rutile above anatase, and hcp Co above bcc."], "caution": "Some of these results are doubtful; see the notes after them.", "structure": {"cell": {"a": 6.472, "b": 5.574, "c": 5.596, "beta": 119.16}, "sites": [["Ni", "4c", 0.25, 0.25, 0], ["P", "8f", 0.1953, 0.115, 0.3332]], "relaxed_in": "r²SCAN", "starting_structure": "a measured one from the Crystallography Open Database"}, "values": {"net_doping_per_cm3": [1e+18, 1e+19, 1e+20, 1e+21], "seebeck_coefficient_microvolt_per_K": {"300 K": [470, 277, 121, 63], "600 K": [603, 407, 230, 118], "900 K": [658, 500, 311, 161]}, "seebeck_coefficient_with_scattering_by_density_of_states_microvolt_per_K": {"300 K": [409, 216, 57, 5], "600 K": [504, 307, 124, 19], "900 K": [504, 376, 187, 48]}, "seebeck_coefficient_by_axis_microvolt_per_K": {"best conducting": {"300 K": [470, 277, 120, 51], "600 K": [594, 397, 218, 133], "900 K": [665, 476, 287, 176]}, "second": {"300 K": [472, 278, 122, 70], "600 K": [606, 411, 235, 94], "900 K": [662, 511, 324, 131]}, "third": {"300 K": [466, 273, 122, 74], "600 K": [625, 430, 256, 134], "900 K": [633, 529, 341, 181]}}, "conductivity_over_relaxation_time_1e18_per_ohm_m_s": {"300 K": [0.063, 0.62, 5.7, 43], "600 K": [0.054, 0.54, 5.1, 40], "900 K": [0.046, 0.45, 4.3, 36]}, "conductivity_over_relaxation_time_by_axis_1e18_per_ohm_m_s": {"best conducting": {"300 K": [0.088, 0.87, 8.0, 54], "600 K": [0.074, 0.73, 6.8, 51], "900 K": [0.058, 0.56, 5.4, 48]}, "second": {"300 K": [0.074, 0.73, 6.8, 52], "600 K": [0.064, 0.64, 6.1, 47], "900 K": [0.057, 0.55, 5.4, 40]}, "third": {"300 K": [0.027, 0.26, 2.3, 23], "600 K": [0.024, 0.24, 2.3, 22], "900 K": [0.024, 0.23, 2.2, 21]}}, "undoped_seebeck_coefficient_microvolt_per_K": {"600 K": -329, "900 K": -256}, "undoped_seebeck_coefficient_with_scattering_by_density_of_states_microvolt_per_K": {"600 K": -556, "900 K": -445}, "undoped_seebeck_coefficient_by_axis_microvolt_per_K": {"best conducting": {"600 K": -731, "900 K": -499}, "second": {"600 K": 514, "900 K": 338}, "third": {"600 K": -87, "900 K": -111}}, "undoped_conductivity_over_relaxation_time_1e18_per_ohm_m_s": {"600 K": 0.00022, "900 K": 0.015}, "undoped_conductivity_over_relaxation_time_by_axis_1e18_per_ohm_m_s": {"best conducting": {"600 K": 0.00038, "900 K": 0.027}, "second": {"600 K": 0.00014, "900 K": 0.0088}, "third": {"600 K": 0.00013, "900 K": 0.0088}}, "undoped_carriers_of_each_sign_per_cm3": {"600 K": 1400000000000000.0, "900 K": 1.1e+17}, "fermi_level_below_the_valence_band_top_eV": {"300 K": [-0.07, -0.01, 0.08, 0.26], "600 K": [-0.22, -0.1, 0.04, 0.23], "900 K": [-0.4, -0.22, -0.03, 0.19]}, "conductivity_mass_in_electron_masses": {"300 K": [0.45, 0.45, 0.49, 0.65], "600 K": [0.52, 0.53, 0.55, 0.7], "900 K": [0.63, 0.63, 0.65, 0.78]}, "seebeck_mass_in_electron_masses": {"300 K": [0.84, 0.85, 0.98, 2.1], "600 K": [1.2, 1.2, 1.3, 2.2], "900 K": [1.6, 1.6, 1.7, 2.2]}, "highest_power_factor_over_relaxation_time_1e10_W_per_m_K2_s": {"300 K": 17, "600 K": 56, "900 K": 94}, "doping_at_that_power_factor_per_cm3": {"300 K": 1e+21, "600 K": 1e+21, "900 K": 1e+21}, "seebeck_coefficient_at_that_power_factor_microvolt_per_K": {"300 K": 63, "600 K": 118, "900 K": 161}, "with_a_coefficient_of_at_least_100_microvolt_per_K": {"highest_power_factor_over_relaxation_time_1e10_W_per_m_K2_s": {"300 K": 9.4}, "doping_at_that_power_factor_per_cm3": {"300 K": 2e+20}, "seebeck_coefficient_at_that_power_factor_microvolt_per_K": {"300 K": 100}}, "gap_of_these_bands_eV": 1.09}, "ground_state": {"method": "r²SCAN", "program": "dft", "energy_above_hull_meV_per_atom": 20, "magnetic_order": "none"}, "notes_on_the_results": {"notes": ["HSE06's levels were calculated at every k-point. A rough fit to them, from r²SCAN's bands, served only to choose the first of those k-points.", "The bands have a gap of 1.09 eV, against a gap of 0.49 eV in r²SCAN with spin–orbit coupling.", "Within 0.3 eV of their top, the valence bands have maxima at the zone-boundary point k = (0.5, 0.5, −0.5) (2 valleys) and at a point near k = (0.71, 0, −0.25) (2 valleys, 0.15 eV lower). Here k is in the reciprocal axes of the conventional cell. Valleys with a barrier of under 15 meV between them count as one. Where two bands cross, the interpolation can make the crossing look like a valley.", "The sums count the calculated bands' states within 1.2 eV of the band edges, with BoltzTraP2's limit on the Fermi function's argument (fd._FD_XMAX) set to 60. For the second set, our script finds the mean squared velocity at each energy in bins of 0.005 meV, on up to eight randomly shifted k-meshes.", "BoltzTraP2 interpolated the bands from 662 k-points that symmetry leaves distinct, and misses further points near the edges by about 1 meV. As a check, the sums were repeated with those further points in the interpolation, with other random shifts. That changes the given tables of Seebeck coefficients and conductivities by 1% or less, with a coefficient's size taken as at least 86 μV/K and at most 500.", "The undoped crystal's own electrons and holes change the coefficient by 10 μV/K or more up to 10¹⁸ per cm³ at 900 K, and the second set's often at heavier doping and lower temperature too. Those values hang on the gap, and on giving electrons and holes the same relaxation time.", "The undoped values hang on the gap, and the coefficient above all on the assumption that electrons and holes have the same relaxation time. At 600 K they hold only for a perfect crystal, since a real one's defects can outnumber so few carriers. At 300 K so few carriers cross the gap that they aren't given.", "The highest power factor is sought among the dopings of 10¹⁷ to 10²¹ per cm³ that give the coefficient the carriers' own sign, and leave the Fermi level within 0.5 eV of the gap. At 300, 600 and 900 K it is still rising at one of those limits. At 300 K its coefficient is under 100 μV/K in size, so the carriers' own conduction of heat would leave a poor thermoelectric.", "The remaining notes are on the crystal's structure and ground state.", "The crystal lies 20 meV per atom above another structure of this formula, one built by analogy with a form of CoP₂, in space group Pnnm.", "In r²SCAN, a gap as narrow as this crystal's is often half the real one, or less."]}, "run_times": {"this_property": ["r²SCAN+SOC single point with band energies, 8 runs (6 atoms, 216 k-points): from 6 s (bands at 24 k-points) to 13 s (bands at 132 k-points) on 16 vCPUs (AMD EPYC), summing to 85 s.", "Gaussian-process model of a hybrid's correction to the bands, 5 runs: 2 s each on 4 vCPUs (AMD EPYC), summing to 10 s.", "HSE06+SOC single point with band energies, 4 runs (6 atoms, 75 k-points, light settings): from 31 s (bands at 20 k-points) to 50 s (bands at 28 k-points) on 16 vCPUs (AMD EPYC), summing to 2.6 min.", "HSE06+SOC single point with band energies, 5 runs (6 atoms, 75 k-points, light settings): from 39 s (bands at 16 k-points) to 4.3 min (bands at 231 k-points) on 16 vCPUs (Intel Xeon), summing to 13 min.", "BoltzTraP2, band interpolation and Boltzmann transport, 2 runs (6 atoms, 6 bands): 21 s (662 irreducible k-points) and 23 s (702 irreducible k-points) on 4 vCPUs (AMD EPYC).", "BoltzTraP2, band interpolation and search for valleys (6 atoms, 6 bands, 662 irreducible k-points): 10 s on 4 vCPUs (AMD EPYC).", "Together these used 4.7 vCPU-hours."]}}